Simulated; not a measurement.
{"formula": "BaB12H12", "space_group": "P31c", "property": "second-order optical susceptibility", "method": {"name": "r²SCAN perturbation theory to third order, for the electrons at low frequency with the ions held", "program": "The DFT code, with our own scripts for the figures over directions", "known_error": "In our tests on 17 crystals with gaps over 1.5 eV in r²SCAN, a main entry was typically 15% from the one measured with infrared light and at worst 3 times it, in NaNO₂, and small entries were far rougher."}, "notes": ["The response has local fields but no excitons, and keeps r²SCAN's own gap, which is about 6.3 eV on its k-mesh, though a mesh can miss the band edges.", "d is half of χ⁽²⁾, in Voigt's notation with x along a and z along c. Symmetry, and Kleinman's at low frequency, gives the entries that aren't listed, and all change sign in the inverted crystal.", "A powder's d is Kurtz and Perry's root mean square over orientations, which ignores phase matching. The largest d is a size, without its sign.", "Miller's ratio is the powder's d over the cube of the mean linear susceptibility.", "The groups that contain hydrogen are held in one orientation here. In a real crystal such groups often turn or are disordered, which can average their share of the effect away.", "The remaining notes are on the crystal's structure and ground state.", "The gap in r²SCAN is typically 20 to 30% too narrow, by our tests."], "values": {"powder_d_pm_per_V": 2.28, "largest_d_with_pump_and_harmonic_polarised_alike_pm_per_V": 4.21, "light_polarised_for_that_d": "along c", "d_pm_per_V": {"d33": 4.21, "d31": -2.08, "d11": 0.08}, "refractive_indices_for_light_polarised": {"across c": 1.677, "along c": 1.684}, "miller_ratio_pm_per_V": 0.378}, "structure": {"cell": {"a": 7.292, "c": 11.776}, "sites": [["Ba", "2b", "1/3", "2/3", -0.0003], ["B", "6c", 0.0848, 0.4711, 0.3477], ["B", "6c", 0.1365, 0.7194, 0.4023], ["B", "6c", 0.1797, 0.5448, 0.4887], ["B", "6c", 0.2121, 0.6998, 0.2613], ["H", "6c", 0.0016, 0.7596, 0.9223], ["H", "6c", 0.0739, 0.4586, 0.5706], ["H", "6c", 0.0902, 0.4223, 0.8249], ["H", "6c", 0.1243, 0.7243, 0.1816]], "relaxed_in": "r²SCAN", "starting_structure": "a calculated one from the Materials Project"}, "ground_state": {"method": "r²SCAN", "program": "dft", "energy_above_hull_meV_per_atom": 0, "magnetic_order": "none"}, "run_times": {"this_property": ["r²SCAN DFPT Raman tensors and χ⁽²⁾ with their ground state (50 atoms, 18 k-points, further k-points of its own for the field's response): 2.6 min on 16 vCPUs (Intel Xeon)."]}}